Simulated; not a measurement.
{"formula": "BiAlSeCl4", "space_group": "I-4", "property": "lattice thermal conductivity", "of": {"temperature_K": 300}, "method": {"name": "the phonons' Boltzmann equation with three-phonon, four-phonon and isotope scattering, and wave-like tunnelling between branches, on forces from r²SCAN+rVV10", "program": "The DFT code, phono3py 4.13 and FourPhonon 1.3, with our own scripts for the force constants", "known_error": "In our test of r²SCAN near 300 K on 7 crystals with such strongly damped phonons, it was typically a factor of 1.4 from the measured value, and mostly too low."}, "notes": ["The conductivity is a mean over directions, for the perfect lattice as it is at 0 K, whether or not that survives to this temperature.", "The force constants were fitted to the forces in 70 randomly displaced supercells, with Born charges found by perturbation theory with r²SCAN.", "The strongest bonds set the cubic forces' share, which says little of a loosely held atom.", "The carriers' medians are weighted by the heat that each mode carries, and that of the free path needn't be the product of the other two. These medians follow whichever modes still carry the heat, so more scattering can raise them.", "Branches are counted from the lowest at each wavevector.", "The phonons' mesh has 250 wavevectors, and a listed mode's share of the heat is that of all its equivalent wavevectors together. The modes nearest Γ also stand for the longer waves that the mesh misses, so their shares, and those of the lowest frequencies, depend on the mesh. The four-phonon rates are sampled at random, so the lifetime and share of a mode that is scattered mostly that way can be far off.", "Tunnelling between branches is in the conductivity, and is left out of the shares of the heat and of the medians.", "An element's sites are numbered in the order in which the structure lists them.", "Wavevectors q are in the reciprocal axes of the conventional cell.", "The vibrations are calculated without spin–orbit coupling, which can shift them with such heavy atoms.", "The remaining notes are on the crystal's structure and ground state.", "Without spin–orbit coupling, the gap in r²SCAN+rVV10 of a compound of Pb, Bi or Po can be far wider than the real one, as it is in PbTe and Bi₂Te₃.", "With spin–orbit coupling a gap in r²SCAN+rVV10 is usually too narrow, so it needn't be nearer the real one than the gap without."], "caution": "Some of these results are doubtful; see the notes after them.", "values": {"conductivity_W_per_m_K": 0.3, "conductivity_by_axis_W_per_m_K": {"a": 0.32, "b": 0.32, "c": 0.27}, "isotopically_pure_conductivity_W_per_m_K": 0.3, "conductivity_in_100_nm_grains_W_per_m_K": 0.28, "conductivity_by_axis_within_one_100_nm_grain_W_per_m_K": {"a": 0.29, "b": 0.29, "c": 0.25}, "frequency_below_which_heat_is_carried_in_100_nm_grains_cm-1": {"50%": 17, "90%": 58}, "percent_of_heat_by_the_lowest_three_branches_in_100_nm_grains": 83, "lattice_thermal_diffusivity_mm2_per_s": 0.23, "isochoric_heat_capacity_MJ_per_m3_K": 1.34, "heat_carriers": {"median_free_path_nm": 13, "median_speed_km_per_s": 1.3, "median_lifetime_ps": 7.1, "percent_of_heat_capacity_that_carries_half_the_heat": 0.3}, "frequency_below_which_heat_is_carried_cm-1": {"50%": 16, "90%": 41}, "percent_of_heat_by_frequency_cm-1": {"0 to 10": 14, "10 to 20": 51, "20 to 30": 22, "30 to 40": 3, "40 to 50": 1, "50 to 60": 1, "60 to 70": 1, "70 to 80": 1, "80 to 90": 1, "90 to 100": 1, "over 100": 5}, "percent_of_heat_by_branch": {"1": 28, "2": 29, "3": 29, "4": 2, "5": 1, "6": 1, "7 to 84": 10}, "modes_that_carry_the_most_heat": [{"branch": 3, "at": "q = (1/5, 0, 0)", "equivalent_wavevectors": 4, "frequency_cm-1": 16, "speed_km_per_s": 2.7, "lifetime_ps": 16, "percent_of_heat": 12.1}, {"branch": 3, "at": "q = (1/5, 0, 1/5)", "equivalent_wavevectors": 8, "frequency_cm-1": 21, "speed_km_per_s": 2.3, "lifetime_ps": 6.0, "percent_of_heat": 5.9}, {"branch": 2, "at": "q = (1/5, 0, 0)", "equivalent_wavevectors": 4, "frequency_cm-1": 9, "speed_km_per_s": 1.4, "lifetime_ps": 22, "percent_of_heat": 4.5}, {"branch": 2, "at": "q = (1/5, 0, 1/5)", "equivalent_wavevectors": 8, "frequency_cm-1": 12, "speed_km_per_s": 1.3, "lifetime_ps": 12, "percent_of_heat": 4.3}, {"branch": 3, "at": "q = (0, 0, 1/5)", "equivalent_wavevectors": 2, "frequency_cm-1": 15, "speed_km_per_s": 2.4, "lifetime_ps": 13, "percent_of_heat": 4.1}, {"branch": 1, "at": "q = (1/5, 0, 0)", "equivalent_wavevectors": 4, "frequency_cm-1": 6, "speed_km_per_s": 1.3, "lifetime_ps": 22, "percent_of_heat": 4.1}, {"branch": 1, "at": "q = (1/5, 0, 1/5)", "equivalent_wavevectors": 8, "frequency_cm-1": 10, "speed_km_per_s": 1.3, "lifetime_ps": 12, "percent_of_heat": 3.6}, {"branch": 3, "at": "q = (1/5, 1/5, 0)", "equivalent_wavevectors": 4, "frequency_cm-1": 22, "speed_km_per_s": 2.3, "lifetime_ps": 7.0, "percent_of_heat": 3.5}], "heat_capacity_weighted_anharmonic_linewidth_percent_of_frequency": 7.2, "that_linewidth_without_four_phonon_scattering_percent": 4.0, "cubic_forces_at_classical_thermal_displacements_percent_of_harmonic": 19, "four_phonon_percent_of_heat_carrying_phonons_scattering": 27, "tunnelling_percent_of_conductivity": 53}, "structure": {"cell": {"a": 11.931, "c": 11.15}, "sites": [["Bi", "8g", 0.061, 0.1589, 0.1206], ["Al", "8g", 0.0721, 0.3025, 0.4629], ["Se", "8g", 0.0561, 0.1483, 0.8679], ["Cl", "8g", 0.0519, 0.1359, 0.3873], ["Cl", "8g", 0.0848, 0.6326, 0.5191], ["Cl", "8g", 0.1073, 0.6515, 0.1818], ["Cl", "8g", 0.1822, 0.2999, 0.6158]], "relaxed_in": "r²SCAN+rVV10", "starting_structure": "a measured one from the Crystallography Open Database"}, "ground_state": {"method": "r²SCAN+rVV10", "program": "dft", "energy_above_hull_meV_per_atom": 5, "magnetic_order": "none"}, "notes_on_the_results": {"notes": ["The conductivity would be 20% higher without four-phonon scattering, and unchanged in the relaxation-time approximation.", "Our own correction for the longest sound waves, which phono3py's mesh samples poorly, gives 10% of the conductivity.", "The grains' walls are taken to scatter every phonon. The conductivity in grains includes 0.16 W/(m K) of tunnelling, which was calculated again with the walls' scattering added to the modes' widths. The values by axis within one grain include tunnelling.", "Tunnelling isn't calculated again for the mean values without four-phonon scattering and with one isotope of each element, but is held at 0.16 W/(m K).", "By the fitted force constants, the lowest optical mode at Γ is 32 cm⁻¹, with 80% of its kinetic energy on Cl (34% on Cl2 and 25% on Cl3) and 11% on Bi; and the lowest mode of the waves that double the cell, at q = (1/2, 1/2, 0), is 16 cm⁻¹, moving the atoms mostly along c, with 53% of its kinetic energy on Bi, 24% on Cl and 20% on Se. Under 40 cm⁻¹ the fit can be off by tens of cm⁻¹, and can hide a weak instability. A mode can be low because its atoms are heavy, so these shares needn't show which atom is held most loosely.", "At 300 K its phonons are strongly damped. Heat then also shifts their frequencies, which is left out, and can change the value by a third or more.", "The fitted force constants give no imaginary phonon.", "Its harmonic spectrum, by frozen waves, leaves it unsettled whether any mode is imaginary."]}, "run_times": {"this_property": ["Drawing of randomly displaced supercells: 3 s on 4 vCPUs (AMD EPYC).", "r²SCAN+rVV10 single point, 74 runs: from 13 s (84 atoms, 2 k-points) to 81 s (140 atoms, 4 k-points) on 16 vCPUs, summing to 42 min.", "r²SCAN DFPT permittivity and Born charges with their ground state (28 atoms, 3×3×3 k-mesh, further k-points of its own for the field's response): 4 s on one H100 GPU.", "phono3py and FourPhonon, phonon Boltzmann transport with three-phonon scattering and randomly sampled four-phonon processes, after a fit of force constants to given forces (28 atoms, 250 three-phonon q-points): 8.9 min on 16 vCPUs (AMD EPYC).", "Together these used 14 vCPU-hours and 4 s of an H100."]}}